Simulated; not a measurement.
{"formula": "TlCuUS4", "space_group": "P2_1/m", "property": "relaxed structure and formation energy", "method": {"name": "r²SCAN", "program": "dft", "known_error": "On compounds of Pa to Cm in our tests, with or without rVV10, it missed over 50 measured formation enthalpies by 0.07 to 0.08 eV per atom and 147 volumes by 2.2% on average. Its competing phases and elements may have used any of our builds. Put on one zero, their energies agreed within 0.13 meV per atom in nine of ten, but about one magnetic run in fifty ended in another state."}, "notes": ["A learned potential took the relaxation's first steps, and DFT finished it. No distortion of lower symmetry was looked for, except any that an order of spins or orbitals brings, so the crystal may be unstable against one.", "The values with spin–orbit coupling rest on a further run, with no atom moved and the spins started along c. All the others leave it out. With Pa to Cm we haven't tested the coupling's effect on the formation energy against measurement, and it can differ much between functionals and between programs.", "The hull is built from a list of measured and predicted phases of these elements, in the same method. Most of those were relaxed by a learned potential and then loosely by DFT, which in a few left the potential's cell as it was.", "In our tests the cohesive energies of 22 transition metals missed by 0.4 eV per atom on average, and a compound carries its elements' errors in proportion.", "In our tests the cohesive energies of Th to Cm missed by up to 1 eV per atom.", "Without spin–orbit coupling, which lowers free atoms of Tl, Pb, Bi and Po, the cohesive energy is too high.", "The states at the Fermi level are averaged over about 0.1 eV.", "A label such as S1 counts that element's sites, in the structure's order.", "The formation energy is relative to hcp Tl, fcc Cu, α-U and orthorhombic S₈.", "Our list of phases has no other structure of this formula, so none was compared.", "A partly filled 5f shell has several states in r²SCAN, and a calculation can end in one that is up to 0.1 eV per atom above the lowest, with another gap and another ranking of the magnetic orders.", "The moments on uranium are the spins alone, without the orbital moment, which opposes the spin and is usually as large or larger. The real moments on uranium, and their order, may be quite different, or they may vanish.", "Uranium has no stable isotope, so this crystal is radioactive.", "r²SCAN can give a metal moments that are too large, or that the real one lacks, and can choose the wrong order."], "caution": "Some of these results are doubtful; see the notes after them.", "values": {"formation_energy_eV_per_atom": -0.964, "energy_above_hull_meV_per_atom": 54, "cohesive_energy_eV_per_atom": 4.29, "band_gap_eV": 0.0, "states_at_fermi_level_per_eV_per_atom": 0.17, "unenhanced_sommerfeld_coefficient_mJ_per_K2_per_mol_of_atoms": 0.4, "density_g_per_cm3": 6.69, "volume_Å3_per_atom": 22.5, "magnetic_order": "ferromagnetic", "kind_of_order_is_decided_in_this_method": false, "net_moment_μB_per_formula_unit": 1.37, "formation_energy_with_spin_orbit_eV_per_atom": -0.949, "band_gap_with_spin_orbit_eV": 0.0, "states_at_fermi_level_with_spin_orbit_per_eV_per_atom": 0.22, "dimensions_of_bonding": 3, "is_polar": false, "nearest_neighbours_Å": {"Cu–S": 2.25, "U–S": 2.58, "Tl–S": 3.08}, "neighbours": {"Tl": "8 S at 3.08 to 3.57 Å", "Cu": "4 S (3 at 2.25 and 1 at 2.29 Å) and 1 U at 3.13 Å [CuS₄, with angles of 81, 104, 111 and 125°]", "U": "8 S at 2.58 to 2.89 Å and 1 Cu at 3.13 Å", "S1": "1 Cu at 2.25 Å, 1 U at 2.58 Å and 3 Tl (2 at 3.08 and 1 at 3.14 Å)", "S2": "1 Cu at 2.29 Å, 3 U (1 at 2.69 and 2 at 2.89 Å) and 1 Tl at 3.44 Å", "S3": "1 Cu at 2.25 Å, 1 S at 2.51 Å (Cu–S–S 131°), 2 U at 2.82 and 2.86 Å and 2 Tl at 3.39 and 3.57 Å"}, "shortest_distances_of_other_pairs_Å": {"Tl–Cu": 3.68}, "lowest_mixture_of_other_formulas": [{"formula": "TlCuUS3", "space_group": "Cmcm", "share_of_atoms": 0.857, "formation_energy_eV_per_atom": -1.187, "structure_is_from": "Alexandria"}, {"formula": "S", "share_of_atoms": 0.143}], "energy_above_that_mixture_meV_per_atom": 54}, "structure": {"cell": {"a": 6.725, "b": 5.436, "c": 9.032, "beta": 107.45}, "sites": [["Tl", "2e", 0.2429, 0.25, 0.4528], ["Cu", "2e", 0.7398, 0.25, 0.8179], ["U", "2e", 0.228, 0.25, 0.9403], ["S", "2e", 0.9545, 0.25, 0.6692], ["S", "2e", 0.9231, 0.25, 0.0764], ["S", "4f", 0.48, 0.5195, 0.7993]], "relaxed_in": "r²SCAN", "before_relaxation": {"source": "a calculated one from the Alexandria database", "space_group": "P2_1/m", "cell": {"a": 6.323, "b": 6.003, "c": 8.884, "beta": 108.11}, "sites": [["Tl", "2e", 0.2367, 0.25, 0.4426], ["Cu", "2e", 0.7311, 0.25, 0.8414], ["U", "2e", 0.2535, 0.25, 0.9438], ["S", "2e", 0.942, 0.25, 0.6767], ["S", "2e", 0.957, 0.25, 0.0931], ["S", "4f", 0.4714, 0.519, 0.8051]]}}, "notes_on_the_results": {"notes": ["Another state ties with parallel spins, which are shown by convention.", "Through its 8 S, Tl shares faces with 2 U, edges with 4 Tl, 3 Cu and 2 U, and corners with 2 Tl, 2 Cu and 4 U. Through its 4 S, Cu shares edges with 3 Tl and 4 U, and corners with 2 Tl. Through its 8 S, U shares faces with 2 Tl, edges with 2 Tl, 4 Cu and 4 U, and corners with 4 Tl and 2 U.", "The magnetic order is undecided, since the lowest states are too close to rank with confidence.", "Its electrons could fill whole bands, but these overlap the next by at least 1.05 eV. r²SCAN puts the filled 5f levels of uranium too high and the empty ones too low, which can close a gap, and then makes its magnetic order unreliable."]}, "run_times": {"relaxation_and_ground_state": ["The learned potential PET-OMat, first guess at the structure, which DFT may not use (14 atoms): 10 s on 4 vCPUs (AMD EPYC).", "r²SCAN single point, 2 runs (14 atoms): 23 s (120 k-points, light settings) and 44 s (36 k-points, spin-polarised) on 4 vCPUs (Intel Xeon).", "r²SCAN single point, 14 runs (spin-polarised, light settings): from 18 s (14 atoms, 96 k-points) to 2.9 min (56 atoms, 32 k-points) on 16 vCPUs, summing to 11 min.", "r²SCAN relaxation, 5 runs (spin-polarised): from 4.0 min (28 atoms, 144 k-points, 2 steps) to 14 min (14 atoms, 120 k-points, 19 steps) on 16 vCPUs (Intel Xeon), summing to 30 min.", "r²SCAN single point, 7 runs (spin-polarised, light settings): from 32 s (14 atoms, 120 k-points) to 2.8 min (28 atoms, 60 k-points) on 16 vCPUs (Intel Xeon), summing to 7.7 min.", "r²SCAN single point with band energies (14 atoms, 288 k-points, bands at 213 k-points, spin-polarised): 3.5 min on 16 vCPUs (Intel Xeon).", "r²SCAN single point with density of states (14 atoms, 80 k-points, 640-point k-mesh for the density of states, spin-polarised): 78 s on 16 vCPUs (Intel Xeon).", "r²SCAN+SOC single point with density of states (14 atoms, 80 k-points, 640-point k-mesh for the density of states): 97 s on 16 vCPUs (Intel Xeon).", "Together these used 15 vCPU-hours."]}}